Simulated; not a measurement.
{"formula": "PbSc2Se4", "space_group": "Pnma", "property": "spin–orbit splittings at the band edges", "method": {"name": "r²SCAN with spin–orbit coupling", "program": "dft", "known_error": "In our tests on 11 semiconductors with no atom heavier than tellurium, r²SCAN's split-off energies were typically 5% under the measured ones (in Carrier and Wei, arXiv:cond-mat/0403409), while its gaps are usually too narrow, and its spin splittings have had only one test against measurement (Sakano et al., arXiv:1205.3005)."}, "notes": ["The bands, and so the gap, were made self-consistent with spin–orbit coupling, with no atom moved.", "The crystal has an inversion, which with time reversal keeps every level twofold, so no band's spins are split.", "Coordinates of k are in the reciprocal axes of the conventional cell.", "The remaining notes are on the crystal's structure and ground state.", "Without spin–orbit coupling, the gap in r²SCAN+rVV10 of a compound of Pb, Bi or Po can be far wider than the real one, as it is in PbTe and Bi₂Te₃.", "With spin–orbit coupling a gap in r²SCAN+rVV10 is usually too narrow, so it needn't be nearer the real one than the gap without."], "caution": "The crystal's structure or ground state is in some doubt; see the notes after the results.", "values": {"r²SCAN_gap_without_the_coupling_eV": 1.53, "r²SCAN_gap_with_the_coupling_eV": 1.33, "valence_top_at": "Γ", "conduction_bottom_at": "near k = (0, 0.5, 0.08)", "valence_spin_splitting_meV": 0, "valence_spin_splitting_coefficient_α_eV_Å": 0, "conduction_spin_splitting_meV": 0, "conduction_spin_splitting_coefficient_α_eV_Å": 0}, "structure": {"cell": {"a": 12.262, "b": 3.907, "c": 14.242}, "sites": [["Pb", "4c", 0.2458, 0.25, 0.1767], ["Sc", "4c", 0.0543, 0.25, 0.388], ["Sc", "4c", 0.0838, 0.25, 0.9072], ["Se", "4c", 0.0914, 0.25, 0.5721], ["Se", "4c", 0.2979, 0.25, 0.843], ["Se", "4c", 0.3766, 0.25, 0.5329], ["Se", "4c", 0.4642, 0.25, 0.2846]], "relaxed_in": "r²SCAN+rVV10", "starting_structure": "a calculated one from the Materials Project"}, "ground_state": {"method": "r²SCAN+rVV10", "program": "dft", "energy_above_hull_meV_per_atom": 5, "magnetic_order": "none"}, "notes_on_the_results": {"notes": ["Without the coupling, neither edge is a threefold level that lies clear of the other bands, so no split-off energy is given.", "The remaining notes are on the crystal's structure and ground state.", "The ground state's band edges weren't searched for again with spin–orbit coupling, so its gap with that may be too wide."]}, "run_times": {"this_property": ["r²SCAN single point (28 atoms, 12 k-points): 15 s on 4 vCPUs (AMD EPYC).", "r²SCAN single point (28 atoms, 56 k-points): 20 s on 16 vCPUs (AMD EPYC).", "r²SCAN single point with band energies, 2 runs (28 atoms, 12 k-points): 13 s (bands at 10 k-points) and 30 s (bands at 65 k-points) on 16 vCPUs (AMD EPYC).", "r²SCAN+SOC single point with band energies (28 atoms, 12 k-points, with a search for the band edges over many further k-points): 63 s on 16 vCPUs (AMD EPYC).", "Together these used 35 vCPU-minutes."]}}